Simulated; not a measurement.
{"formula": "ZnSc6S5", "space_group": "C2/m", "property": "relaxed structure and formation energy", "method": {"name": "r²SCAN", "program": "dft", "known_error": "On compounds other than oxides and halides in our tests, it missed measured formation enthalpies by 0.06 eV per atom and volumes by 1.6% on average. Its competing phases and elements may have used any of our builds. Put on one zero, their energies agreed within 0.13 meV per atom in nine of ten, but about one magnetic run in fifty ended in another state."}, "notes": ["A learned potential took the relaxation's first steps, and DFT finished it. No distortion of lower symmetry was looked for, except any that an order of spins or orbitals brings, so the crystal may be unstable against one.", "The hull is built from a list of measured and predicted phases of these elements, in the same method. Most of those were relaxed by a learned potential and then loosely by DFT, which in a few left the potential's cell as it was.", "In our tests the cohesive energies of 22 transition metals missed by 0.4 eV per atom on average, and a compound carries its elements' errors in proportion.", "The states at the Fermi level are averaged over about 0.1 eV.", "A label such as Sc1 counts that element's sites, in the structure's order.", "The formation energy is relative to hcp Zn, hcp Sc (ferromagnetic in r²SCAN, unlike the real metal; the moments lower that metal by about 40 meV per Sc atom) and orthorhombic S₈.", "Our list of phases has no other structure of this formula, so none was compared."], "values": {"formation_energy_eV_per_atom": -1.806, "energy_above_hull_meV_per_atom": 31, "cohesive_energy_eV_per_atom": 5.17, "band_gap_eV": 0.0, "states_at_fermi_level_per_eV_per_atom": 0.35, "unenhanced_sommerfeld_coefficient_mJ_per_K2_per_mol_of_atoms": 0.82, "density_g_per_cm3": 3.79, "volume_Å3_per_atom": 18.09, "magnetic_order": "none", "dimensions_of_bonding": 3, "is_polar": false, "nearest_neighbours_Å": {"Sc–S": 2.61, "Zn–Sc": 2.62}, "neighbours": {"Zn": "6 Sc at 2.62 Å [octahedron]", "Sc1": "5 S (2 at 2.61, 1 at 2.63 and 2 at 2.64 Å), 1 Zn at 2.62 Å and 12 Sc at 3.69 to 3.74 Å", "Sc2": "1 Zn at 2.62 Å, 5 S (3 at 2.62 and 2 at 2.63 Å) and 12 Sc at 3.69 to 3.73 Å", "S1": "6 Sc at 2.63 Å", "S2": "6 Sc (2 at 2.61 and 4 at 2.62 Å)", "S3": "6 Sc (2 at 2.62, 2 at 2.63 and 2 at 2.64 Å)"}, "lowest_mixture_of_other_formulas": [{"formula": "ScS", "space_group": "P6_3/mmc", "share_of_atoms": 0.833, "formation_energy_eV_per_atom": -2.123, "structure_is_by_analogy": true}, {"formula": "ScZn", "space_group": "Pm-3m", "share_of_atoms": 0.167, "formation_energy_eV_per_atom": -0.407, "structure_is_from": "the Materials Project"}], "energy_above_that_mixture_meV_per_atom": 31}, "structure": {"cell": {"a": 6.435, "b": 11.132, "c": 6.428, "beta": 109.46}, "sites": [["Zn", "2a", 0, 0, 0], ["Sc", "4i", 0.2507, 0, 0.7523], ["Sc", "8j", 0.2507, 0.3333, 0.7512], ["S", "2d", 0, 0.5, 0.5], ["S", "4g", 0, 0.3338, 0], ["S", "4h", 0, 0.1676, 0.5]], "relaxed_in": "r²SCAN", "before_relaxation": {"source": "a calculated one from the Alexandria database", "space_group": "C2/m", "cell": {"a": 6.446, "b": 11.153, "c": 6.421, "beta": 109.47}, "sites": [["Zn", "2a", 0, 0, 0], ["Sc", "4i", 0.2546, 0, 0.7493], ["Sc", "8j", 0.247, 0.3305, 0.7484], ["S", "2d", 0, 0.5, 0.5], ["S", "4g", 0, 0.3338, 0], ["S", "4h", 0, 0.1662, 0.5]]}}, "notes_on_the_results": {"notes": ["Through its 5 S, each Sc shares edges with 8 Sc, and corners with 9 Sc (Sc–S–Sc 90 to 180°). That count leaves out Zn.", "No lower state came from starting with parallel spins."]}, "run_times": {"relaxation_and_ground_state": ["The learned potential PET-MAD, first guess at the structure, which DFT may not use (12 atoms): 10 s on 4 vCPUs (AMD EPYC).", "r²SCAN single point, 2 runs (12 atoms): 13 s (36 k-points, spin-polarised) and 14 s (180 k-points, light settings) on 4 vCPUs (AMD EPYC).", "r²SCAN single point, 3 runs (12 atoms): from 8 s (180 k-points, spin-polarised, light settings) to 12 s (8×8×8 k-mesh) on 16 vCPUs (AMD EPYC), summing to 29 s.", "r²SCAN relaxation (12 atoms, 192 k-points, 5 steps): 16 s on 16 vCPUs (AMD EPYC).", "r²SCAN single point with band energies (12 atoms, 6×6×6 k-mesh, bands at 282 k-points): 11 s on 16 vCPUs (AMD EPYC).", "Together these used 17 vCPU-minutes."]}}